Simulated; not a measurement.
{"film": "amorphous In–Ti oxide (In:Ti = 5:1)", "defect": "an oxygen vacancy", "series": "Oxygen vacancies in amorphous In–Ti oxide (In:Ti = 5:1), from site to site", "method": "Plane-wave PAW DFT in our DFT code, at the one k-point (¼, ¼, ¼) and at the film's own fixed lattice. r²SCAN found the structures, with the middle of a smooth cutoff at 330 eV in the searches and then at 540 eV. HSE06, DD-PBE0 and HISS are single points at those structures, at 510 eV. DD-PBE0 has 1/ε∞ = 0.24 of exact exchange, by the film's calculated ε∞, and HISS is a double range-separated hybrid. An even number of electrons was relaxed without spin, and then tested for a lower magnetic state in r²SCAN, but in the hybrids' single points only at saddles with a narrow gap, and where Ti has about a fifth or more of r²SCAN's highest filled level. \"HSE06, relaxed\" is no single point, but has each structure converged again in HSE06. At each charge DFT relaxed starting structures about the site, and for a full shell that stayed there a learned potential proposed more. The lowest form at the site was taken, which needn't be the lowest in the cell. Where hops were searched, it then settled, step by step, into any lower minimum that it reaches with its electrons kept, either over less than 0.2 eV or, if that minimum is no hop away, by a way no higher than its lowest hop. Values are for the settled form unless they say otherwise. No search was made for single electrons on one or two Ti ions, which r²SCAN may not hold. A vacancy lies at that O site of the perfect film which is left over when all O are matched to those by the least movement, so it can move while trapped electrons stay on some of the same metals. An ionised one often settles at another site, and its main level then includes that move. Annealing, which wasn't done, would let an ionised one find lower sites and the glass close up further about it, and so raise its levels. Where no other start held two electrons, some moved metals or an O by 1 to 3 Å to make room for them, and how fast such a form arises is unknown. A formation energy has the Fermi level at the conduction edge, counts O from ½O₂ and H from ½H₂ at rest, and has Kumagai and Oba's correction for a charge's images. A level (q/q′) is the Fermi level at which those charges tie. Levels are counted from the same method's conduction edge in the perfect cell, with its atoms at rest, so a negative one is in the gap and a positive one in the band. That edge is at Γ, from a 2×2×2 mesh. Electrons that spread over more than a quarter of the atoms are the band's, and give no value. Atoms' shares and charges, lengths and harmonic wavenumbers are r²SCAN's. A free energy adds the ideal gas and three modes for each atom that comes or goes, and no other change in the film's vibrations or edges. To see whether the glass itself had relaxed, each full shell's form was undone, with any missing O put back in the best of up to 25 holes. A form one hop away wasn't, and may include such a gain. It's the end of one of the lowest few hops, and others may end lower. A metal counts as bonded to O and to H within 2.65 and 2.45 Å for In and 2.55 and 2.3 Å for Ti. A bond to O is broken or made if it passes that by 0.15 Å on both sides. Coordinates are in Å from the O, the vacant site, the H or the middle of two H.", "film's_making": "The film is modelled by 6 cubic and periodic cells of 155 atoms, with no surface and no hydrogen of their own. They're fully oxidised (In at +3, Ti at +4), so no cation dopes them, and they have no carriers. A learned potential cooled each from a melt, at 30 K/ps from 1,900 to 700 K, at no pressure. Its cations began mixed at random, and cells so small can't show whether they would separate. 1 more of this film's cells was dropped for beginning to crystallise. r²SCAN relaxed the cells to zero pressure, though a cube keeps a shear stress, mostly of 1 to 2 GPa, and aged them: it put a vacancy (neutral, and +2) or a proton at each O, or a hydride beside each metal atom, relaxed, undid that and relaxed again, and kept forms that were over 0.04 eV lower with no O–O or metal–metal bond. A wider search can still find lower ones. A sputtered or ALD film isn't made so, and its structure may differ.", "known_errors": "A random sample of defects was repeated, across some tens of amorphous oxides of In or Sn with various other cations. At the same structures, 34 r²SCAN levels differed in VASP by 0.03 eV, and 70 formation energies by 0.05 (root mean squares; 2 and 4% of the gap). From each method's conduction edge, 136 levels lay on average 0.53 eV higher in r²SCAN than in the RPA with G₀W₀'s edge, and 0.38 higher in HSE06 (20 and 14% of G₀W₀'s gap). DD-PBE0's and HISS's differed from the RPA's by 2 and 4% of it (root mean squares), though their gaps are 19 and 23% wider. None of those was a one-electron level, or that of a hydroxyl's own search. The following tests are of the same methods in amorphous In–Ga–Zn oxides, and not in this film. At 34 sites r²SCAN's search was repeated with twice the effort and another seed. Of their 60 forms, 49 kept their energy within 0.05 eV. Seven came out lower, by up to 0.4 eV (about 30% of r²SCAN's gap), and four higher, by up to 0.75. Forms in five compositions were relaxed again in cells eight times as large, in r²SCAN at the lower cutoff and with no new search. Some bare vacancies then gave their electrons to the band, and fell by 0.4 to 1.5 eV (30% of r²SCAN's gap or more), so the small cell can hold forms that a film wouldn't. They were all three neutral ones whose filled level lay within 0.3 eV of the conduction edge, three of 13 from there to 0.7, and seven of nine at +1 within 0.6, but none of 13 deeper forms. With electrons kept at the defect, 39 levels moved by 0.05 eV (root mean square; 4% of that gap), and 81 formation energies by 0.06, but 20 others, in which more than five atoms move over 0.5 Å, by 0.18 (15%). Where the ionised vacancy barely stays at its site, how far it settles depends on the search. ", "lab_check": "Nothing that this method gives for defects in this film has been checked against measurements. Against six measured amorphous oxides with Sn or Mg, HSE06's gaps were on average 31% too narrow, and HISS's and DD-PBE0's 12 and 15% off (root mean squares). What follows is of the same method in oxides of In, Ga and Zn alone. We found no measured thermodynamic level or formation energy of this defect in an amorphous film, so those and their trends with composition are unchecked. In crystalline ZnO, each method makes the vacancy deep, with no stable +1 charge, as is observed. Its filled level's depth there was 32% (1.0 eV) less than its absorption peak's energy in HSE06, which misses our bar of 0.8 eV, and 9 to 11% less in DD-PBE0 and HISS. With no bar set, 53 neutral vacancies' filled levels in amorphous InGaZnO₄ were compared with the mean optical depths of states in two sorts of transistor, which were put down to vacancies only by comparison with DFT. On average HSE06's were 17 and 31% too shallow, DD-PBE0's 36 and 13% too deep, and HISS's within 15%. HSE06's gap of amorphous InGaZnO₄ is 21% under measured ones, and DD-PBE0's and HISS's are 8 to 9% over.", "cell": {"atoms": "In50 Ti10 O95", "side_Å": 12.6, "film's_density_g/cm³": 6.37}, "site": "cell 4, site 104 (InTi2), an O that was chosen at random, apart from its cell's others", "that_O_in_the_perfect_film": {"its_metals_(and_how_many_O_each_has)": "Ti at 1.86 Å (5 O), Ti at 2.00 Å (7 O), In at 2.21 Å (6 O)", "Bader_charge_e": -1.25, "electron's_potential_energy_over_the_mean_at_O_eV": -0.17, "atoms_within_3.5_Å_xyz": "O 0.00 0.00 0.00; Ti -0.64 1.42 1.02; Ti -0.59 -0.50 -1.84; In 1.43 -1.47 0.84; O 1.06 -1.63 -1.54; O -2.00 0.32 1.73; O -2.40 -0.51 -1.02; O 0.75 2.59 -0.07; In 2.20 1.31 -1.11; O 2.79 0.23 0.55; O 0.94 0.56 -2.72; O -0.24 -2.91 0.43; O -1.35 1.68 -2.03; In -2.35 -1.68 0.87; O 0.33 1.80 2.43; O 1.39 -0.66 2.71; O -2.10 2.67 0.56; O -1.24 -2.37 -2.20; Ti 0.18 -3.21 -1.34"}, "cell's_gap_eV": {"r²SCAN": 1.74, "HSE06": 2.7, "DD-PBE0": 3.32, "HISS": 3.63, "HSE06, relaxed": 2.75}, "calculated_static_permittivity_in_the_correction": 18.1, "charges": [{"charge": "+2", "starting_structures": "29, of which 4 went to another place or bonding", "has_settled_at_another_O_site": {"its_metals_(and_how_many_O_each_has)": "Ti at 1.82 Å (5 O), Ti at 2.02 Å (7 O), In at 2.41 Å (6 O)", "Bader_charge_e": -1.19, "electron's_potential_energy_over_the_mean_at_O_eV": -0.16}, "from_the_chosen_site_Å": 2.48, "film's_change": {"furthest_move": "O by 2.29 Å", "move_over_0.5_Å": "3 O", "bonds_broken": "1 In–O and 1 Ti–O", "bonds_made": "1 In–O and 2 Ti–O"}, "atoms_within_3.5_Å_xyz": "O 0.58 -1.47 -0.10; O -0.10 1.84 -1.10; Ti -0.97 -1.86 0.53; Ti -1.85 1.18 -0.24; O -0.95 1.51 1.42; O -2.14 -0.73 -0.41; In 0.47 0.10 2.62; O -1.36 -0.95 2.12; In 1.67 0.88 -2.22; In 1.12 2.83 0.40; O 0.42 -0.73 -2.96; O 2.17 -1.02 2.14; In 3.16 0.07 0.70; O 2.88 -0.76 -1.34; O 1.74 1.83 2.13; O 2.75 1.76 -0.53; O -2.34 0.98 -2.19; In 1.85 -2.53 -1.53", "formation_energy_eV": {"r²SCAN": 2.37, "HSE06": 2.31, "DD-PBE0": 2.9, "HISS": 3.19, "HSE06, relaxed": 2.4}, "of_which_the_images'_correction_in_r²SCAN_eV": 0.26, "a_lower_form_one_hop_away": {"hop": "the vacancy moves", "barrier_in_r²SCAN_eV": 0.67, "formation_energy_eV": {"r²SCAN": 2.19, "HSE06": 2.23, "DD-PBE0": 2.81, "HISS": 3.16, "HSE06, relaxed": 2.28}}, "formation_energy_at_the_chosen_site,_before_it_settles_eV": {"r²SCAN": 3.06, "HSE06": 3.02, "DD-PBE0": 3.61, "HISS": 3.89, "HSE06, relaxed": 3.11}, "to_add_for_a_free_energy_eV": {"for its O, against 0.2 bar of O₂": {"100 °C": -0.39}}}, {"charge": "+1", "starting_structures": "1, of which 1 gave electrons to the conduction band", "no_form": "r²SCAN found none here, and the hybrids weren't tried."}, {"charge": "0", "starting_structures": "54, of which 49 gave electrons to the conduction band and 5 went to another place or bonding", "no_form": "r²SCAN found none here, and the hybrids weren't tried."}], "level_(+2/0)_from_the_conduction_edge_eV": "None was found: in r²SCAN no starting structure held further electrons at the defect while that stayed at its site, so there it's a shallow donor.", "note_on_the_runs": "A run of rough relaxations has up to four, with the time of all and the steps of the longest.", "run_times": ["rough r²SCAN relaxations of a search, in our DFT code, 33 runs (154 to 155 atoms): 79 to 2,572 s each on 4 vCPUs (AMD EPYC, AMD EPYC 9755, Intel Xeon).", "relaxations with a learned potential, and not DFT (154 atoms): 9 s on one shared H100.", "r²SCAN relaxation and single point, in our DFT code, 3 runs (154 to 155 atoms): 234 to 379 s each on 8 vCPUs (AMD EPYC, AMD EPYC 9755).", "single points in HSE06, DD-PBE0, HISS, with the search for lower states, in our DFT code, 3 runs (154 to 155 atoms): 41 to 58 s each on one H100.", "HSE06 relaxation and single point, in our DFT code, 3 runs (154 to 155 atoms): 23 to 36 s each on one H100.", "the molecule O₂ in each method, in our DFT code (2 atoms): 331 s on 8 vCPUs (AMD EPYC 9755).", "r²SCAN force constants by finite differences, in our DFT code (155 atoms): 289 s on 8 vCPUs (AMD EPYC 9755).", "single points in r²SCAN, HSE06, DD-PBE0, HISS, with the search for lower states, in our DFT code (155 atoms): 114 s on one H100.", "single points in HSE06, with the search for lower states, in our DFT code (155 atoms): 37 s on one H100."]}